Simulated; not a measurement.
{"property": "core-level binding energies and their shifts (XPS)", "surface": "bare anatase TiO₂(101)", "species": "SiMe3Cl (chlorotrimethylsilane), adsorbed whole. Its Cl is bonded to 1 Ti of the surface.", "structure_from": "r²SCAN+rVV10 in our DFT code relaxed it, after a search with a learned potential. It's the lowest structure found in which the adsorbate stays whole, but the search also met a lower product of a reaction. In that functional it lies at -0.75 eV from the clean slab and the free adsorbate.", "series": ["Core levels after adsorption of trimethylsilyl compounds, Me3SiX, on bare anatase TiO₂(101), changing the group X", "Core levels after adsorption of the methylchlorosilanes on bare anatase TiO₂(101), changing the number of Cl", "Core levels after adsorption of SiMe3Cl on bare oxides, changing the oxide", "Core levels after adsorption of SiMe3Cl on bare TiO₂ and SrTiO₃, changing the form and face"], "slab": "The slab was cut from the bulk crystal, with 4 corrugated layers, of which the lowest is held. Its back is bare and relaxed. Here its cell has 96 O, 48 Ti, Si, 3 C, 9 H and Cl in all, on 1.16 nm², which makes 0.86 of the added species per nm².", "definition": "A binding energy is the energy that takes one electron out of that atom's core shell, with the other electrons relaxed and the nuclei held, as in the main line of an X-ray photoelectron spectrum (XPS). It counts from the clean face's vacuum level, with the substrate's own lines held where they are on the clean face, as spectra are aligned in practice. A measured spectrum counts from the sample's Fermi level, and so lies several eV lower, so it's the distances between the lines here, the substrate's included, that compare with one. A shift is this line less the other, so that a positive one is a higher binding energy. Its initial-state part is the change in the depth of the shell's Kohn–Sham level without a hole, and its final-state part is the rest, which is negative where the hole is better screened. Satellites, multiplets and vibrations are left out.", "method": "Plane-wave PAW DFT in VASP 6.6.1, in r²SCAN, HSE06 and PBEsol, all on that one structure, with a cutoff of 450 eV, real-space projectors, Gaussian smearing of 0.05 eV, the Γ point, and the Coulomb kernel cut off across the vacuum. The PAW files are O, Ti_sv, Si_GW, C, H and Cl_GW. Each energy is the difference of two self-consistent total energies, with and without the hole (ΔSCF). The hole is spherical and has no spin, and the rest of the core is frozen. The runs have no spin. The electron leaves the slab. Our own classical correction turns the thin slab, with a hole in every cell, into a thick solid with one hole. It treats the hole as a charge in a layered dielectric (after Komsa and Pasquarello, Phys. Rev. Lett. 110, 095505, 2013), whose permittivity is the slab's own answer to a field in r²SCAN. With a hole the bands' fillings are held, with few or no empty bands, so VASP's warnings of too few bands and of their order are expected. The energy is minimised until a step gains under 3 meV, or for at most 16 steps (twice, if those still gain over 30), in PBEsol from the ground state's orbitals, and then in each other functional from the last one's. That aims at the state which grows out of the ground state, though where the hole pulls an empty level down, electrons can drift into it. Charges are Bader's, from critic2, and count the hole's own. They're only a rough guide to a shift, since a hole makes its atom's basin swell, and the border between two atoms of one element moves easily. So a species' gain of Bader electrons overstates what the hole draws from the slab, most of all where its atom is bonded to the surface. A bond here is a distance within about 0.4 Å of the sum of two covalent radii.", "scale": "The calculation gives only differences, so each functional is made to match one measured line of each element, which no shift depends on: Si 2p3/2 at 107.1 eV in SiH4 gas (our estimate from the 107.3 eV that Ozaki et al., 2016 give for Si 2p, which we take for the doublet's centre); Cl 2p3/2 at 207.39 eV in HCl gas (as given by Beach, 1985); C 1s at 290.84 eV in CH4 gas (as given by Wang and Chong, 2025); Ti 2p3/2 at 453.8 eV from the Fermi level in titanium (as given by the X-Ray Data Booklet), with HSE06 made to match r²SCAN on TiCl4 gas instead; O 1s at 539.9 eV in H2O gas (as given by Ozaki et al., 2016). ", "known_errors": "Our lab check was on OH, water and small molecules on oxides, half of them on TiO₂. r²SCAN missed 14 measured shifts between two lines of one element in one sample by 0.30 eV on average, or 11% of their mean size (HSE06 by 0.31 eV and PBEsol by 0.29 eV), and by 1.1 at most, and had the right sign in 14 of the 14 of 0.2 eV or more. It missed 4 distances between lines of unlike elements by 0.34 eV on average, or 0.16% (HSE06 by 0.26 eV and PBEsol by 0.53 eV), and by 0.5 at most. That met our own marks. It had no case like this one, with such a species on this sort of substrate, so these values' errors may be larger. A transition metal's own line in a compound is less sure: r²SCAN missed 6 measured shifts of Ti, Cr, Fe and Co between gases by 0.45 eV on average, or 18% (HSE06 by 0.30 eV). The scale of Ti is set in a metallic crystal, and carries over to other materials less well. On such scales r²SCAN's binding energies of gases were off from measurements by -0.1 to +0.1 eV for Sn, -1.2 to -0.3 eV for Ti, -1.1 to -0.3 eV for Cr, +0.3 to +0.4 eV for Fe and +0.2 to +0.9 eV for Co (at most 0.3%), and no other element was tested. A distance between such a line and another element's has that error too, and shifts between like compounds should be surer. On the molecules by which we chose the PAW files, r²SCAN's shifts differed on average from those of all-electron PySCF, whose whole core relaxes, by 0.18 eV for Si (7%; 6 molecules; 0.11 eV in the final-state part alone), 0.09 eV for Cl (3%; 7 molecules; 0.03 eV in the final-state part alone), 0.05 eV for C (1%; 10 molecules; 0.03 eV in the final-state part alone), 0.09 eV for Ti (3%; 3 molecules; 0.10 eV in the final-state part alone) and 0.03 eV for O (2%; 8 molecules; 0.05 eV in the final-state part alone). In tests on a few insulators and semiconductors, a line moved by 0.03 eV on average and 0.16 at most with the holes twice as far apart, at the same coverage (21 holes, in PBEsol); by 0.03 eV on average and 0.10 at most with a thicker slab (9 holes, in PBEsol); by 0.01 eV on average and 0.08 at most with a finer k-mesh (15 holes, in PBEsol); by 0.03 eV on average and 0.13 at most with a cutoff of 600 eV and exact projectors (9 holes, in r²SCAN). Between our thin slabs of one compound, the distance of the substrate's own lines from each other varies by up to about 0.4 eV (0.7 in SrTiO₃). No shift of a surface species from a free molecule was checked against measurements, and such a one also has the error of the face's vacuum level. The lines are for this coverage, and include the field of the species in the other cells. In three PBEsol tests outside metals, a quarter of the coverage moved a line by 0.14 to 0.37 eV, or 14 to 27% of the species' change to the vacuum level. A line also depends on its structure: bonds 0.02 Å shorter moved one molecule's Hf 4f by 0.22 eV.", "substrate": {"about": "Its own lines are of a hole on one atom near the clean slab's middle, which is only 6 Å under its outermost atoms, moved by their initial-state shifts to the mean of that element's atoms there.", "binding_energy_eV": {"Ti 2p3/2": {"r²SCAN": 463.4, "HSE06": 463.7, "PBEsol": 462.98}, "O 1s": {"r²SCAN": 535.58, "HSE06": 535.64, "PBEsol": 535.67}}, "electronic_permittivity_in_the_slab's_middle_in_r²SCAN": 5.3, "change_of_the_vacuum_level_from_the_clean_face's_in_r²SCAN_eV": -0.8}, "lines": [{"line": "Si 2p3/2", "atom": "Si1", "which_is": "Si in SiMe3Cl, bonded to 3 C and Cl", "atoms_like_it_with_itself": 1, "bond_lengths_ang": {"C": [1.85, 1.86, 1.87], "Cl": [2.12]}, "height_over_the_clean_face's_outermost_heavy_atom_ang": 2.9, "binding_energy_eV": {"r²SCAN": 106.8, "HSE06": 106.88, "PBEsol": 106.71}, "shifts": [{"from": "free SiMe3Cl's Si bonded to 3 C and Cl", "eV": {"r²SCAN": -0.11, "HSE06": -0.07, "PBEsol": -0.19}, "initial-state_part_in_r²SCAN_eV": 0.94, "final-state_part_in_r²SCAN_eV": -1.05}], "in_r²SCAN": {"bader_charge_without_and_with_the_hole_e": [2.79, 1.87], "species'_gain_of_bader_electrons_with_the_hole": 0.08, "correction_for_the_hole's_images_already_included_eV": 3.83}}, {"line": "Cl 2p3/2", "atom": "Cl2", "which_is": "Cl in SiMe3Cl, bonded to Si, and to Ti of the surface", "atoms_like_it_with_itself": 1, "bond_lengths_ang": {"Si": [2.12], "surface Ti": [2.78]}, "height_over_the_clean_face's_outermost_heavy_atom_ang": 1.8, "binding_energy_eV": {"r²SCAN": 205.17, "HSE06": 205.2, "PBEsol": 205.09}, "shifts": [{"from": "free SiMe3Cl's Cl bonded to Si", "eV": {"r²SCAN": -0.15, "HSE06": -0.1, "PBEsol": -0.23}, "initial-state_part_in_r²SCAN_eV": 1.24, "final-state_part_in_r²SCAN_eV": -1.39}], "in_r²SCAN": {"bader_charge_without_and_with_the_hole_e": [-0.76, -0.01], "species'_gain_of_bader_electrons_with_the_hole": 0.1, "correction_for_the_hole's_images_already_included_eV": 3.66}}, {"line": "C 1s", "atom": "C3", "which_is": "C in SiMe3Cl, bonded to 3 H and Si", "atoms_like_it_with_itself": 3, "bond_lengths_ang": {"H": [1.09, 1.09, 1.09], "Si": [1.86]}, "height_over_the_clean_face's_outermost_heavy_atom_ang": 4.6, "binding_energy_eV": {"r²SCAN": 290.08, "HSE06": 290.15, "PBEsol": 290.07}, "shifts": [{"from": "free SiMe3Cl's C bonded to 3 H and Si", "eV": {"r²SCAN": -0.06, "HSE06": -0.02, "PBEsol": -0.12}, "initial-state_part_in_r²SCAN_eV": 0.81, "final-state_part_in_r²SCAN_eV": -0.87}], "in_r²SCAN": {"bader_charge_without_and_with_the_hole_e": [-0.73, -1.4], "species'_gain_of_bader_electrons_with_the_hole": 0.07, "range_of_the_like_atoms'_initial-state_shifts_from_this_one_eV": [-0.25, 0.03], "correction_for_the_hole's_images_already_included_eV": 4.06}}, {"line": "Ti 2p3/2", "atom": "Ti4", "which_is": "surface Ti bonded to 5 O, and to Cl of the species", "atoms_like_it_with_itself": 1, "bond_lengths_ang": {"O": [1.81, 1.83, 1.97, 1.97, 2.05], "species Cl": [2.78]}, "height_over_the_clean_face's_outermost_heavy_atom_ang": -0.8, "binding_energy_eV": {"r²SCAN": 463.34, "HSE06": 463.59, "PBEsol": 462.92}, "shifts": [{"from": "the substrate's own line", "eV": {"r²SCAN": -0.06, "HSE06": -0.11, "PBEsol": -0.06}, "initial-state_part_in_r²SCAN_eV": -0.24, "final-state_part_in_r²SCAN_eV": 0.18}], "in_r²SCAN": {"bader_charge_without_and_with_the_hole_e": [2.27, 2.07], "correction_for_the_hole's_images_already_included_eV": 3.19}}], "agreement_of_the_functionals": {"shifts_whose_sign_they_agree_on": 1, "shifts_whose_sign_they_disagree_on": 0, "other_shifts_within_0.1_eV_of_zero_in_one_or_more": 3, "their_mean_span": "0.10 eV, where the shifts are nearly zero"}, "clean_face's_top_atoms'_binding_energies_in_r²SCAN_eV": ["Ti bonded to 5 O, 0.9 Å deep: 463.26", "Ti bonded to 6 O, 1.4 Å deep: 463.46"], "structure": {"about": "In Å, with z along the outward normal. The atoms with lines are numbered, and the rest of the species and the slab's nearest atoms follow.", "cell_ang": [[11.325, 0.0, 0.0], [0.0, 10.247, 0.0], [0.0, 0.0, 29.0]], "atoms": ["Si1 0.00 0.00 0.00", "Cl2 1.69 -0.69 -1.09", "C3 0.32 -0.65 1.71", "Ti4 1.72 0.39 -3.65", "H -0.49 -0.34 2.38", "H 0.37 -1.74 1.72", "H 1.26 -0.26 2.11", "C -1.56 -0.74 -0.72", "H -2.17 0.04 -1.17", "H -1.36 -1.54 -1.43", "H -2.17 -1.18 0.08", "C 0.00 1.85 -0.08", "H -0.17 2.19 -1.11", "H -0.81 2.24 0.55", "H 0.95 2.27 0.26", "O 1.73 1.34 -5.20", "O 1.72 2.03 -2.84", "O -0.18 -0.09 -3.57", "O 3.62 -0.11 -3.53", "O 1.72 -1.55 -4.31", "O -0.17 -3.11 -2.89", "O -2.05 2.00 -2.87", "Ti -2.06 0.39 -3.75", "Ti 1.72 3.17 -4.27", "O -3.95 -0.12 -3.51", "O -2.06 -1.56 -4.30", "Ti 3.61 -1.94 -4.30", "Ti -0.16 -1.94 -4.32", "O -3.93 -3.13 -2.87", "O -0.17 3.57 -4.27", "O 3.61 -3.12 -2.88"]}, "run_times": ["the ground state of a slab in VASP, in PBEsol and then r²SCAN and then HSE06, with its answer to a field (158 atoms): 4,443 s on 16 vCPUs (Intel Xeon).", "a core hole of a slab in VASP, in PBEsol and then r²SCAN and then HSE06, 4 runs (158 atoms): 3,620 to 4,338 s each on 16 vCPUs (AMD EPYC)."]}